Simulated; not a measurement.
{"formula": "SrMgB2O5", "space_group": "P2_1/c", "property": "relaxed structure and formation energy", "method": {"name": "r²SCAN", "program": "dft", "known_error": "On oxides and halides in our tests, it missed measured formation enthalpies by 0.07 eV per atom and volumes by 1% on average. Its competing phases and elements may have used any of our builds. Put on one zero, their energies agreed within 0.13 meV per atom in nine of ten, but about one magnetic run in fifty ended in another state."}, "notes": ["A learned potential took the relaxation's first steps, and DFT finished it. No distortion of lower symmetry was looked for, except any that an order of spins or orbitals brings, so the crystal may be unstable against one.", "The hull is built from a list of measured and predicted phases of these elements, in the same method. Most of those were relaxed by a learned potential and then loosely by DFT, which in a few left the potential's cell as it was.", "A label such as B1 counts that element's sites, in the structure's order.", "Our list of phases has no other structure of this formula, so none was compared.", "The gap in r²SCAN is typically 20 to 30% too narrow, by our tests."], "values": {"formation_energy_eV_per_atom": -2.951, "energy_above_hull_meV_per_atom": 0, "cohesive_energy_eV_per_atom": 6.29, "band_gap_eV": 5.52, "gap_is_direct": true, "least_direct_gap_eV": 5.52, "density_g_per_cm3": 3.5, "volume_Å3_per_atom": 11.25, "magnetic_order": "none", "dimensions_of_bonding": 3, "is_polar": false, "nearest_neighbours_Å": {"B–O": 1.35, "Mg–O": 1.99, "Sr–O": 2.54}, "neighbours": {"Sr": "9 O at 2.54 to 2.97 Å", "Mg": "5 O at 1.99 to 2.05 Å [MgO₅ square pyramid]", "B1 and B2": "3 O at 1.35 to 1.43 Å", "O1 and O2": "1 B at 1.35 to 1.36 Å, 1 Mg at 1.99 Å and 2 Sr at 2.54 to 2.68 Å", "O3": "2 B at 1.42 and 1.43 Å (128° apart) and 1 Sr at 2.55 Å", "O4": "1 B at 1.35 Å, 1 Mg at 2.03 Å and 3 Sr (1 at 2.78, 1 at 2.91 and 1 at 2.97 Å)", "O5": "1 B at 1.36 Å, 2 Mg at 2.04 and 2.05 Å and 1 Sr at 2.63 Å"}, "shortest_distances_of_other_pairs_Å": {"Sr–B": 2.92, "Mg–Mg": 3.0, "Sr–Mg": 3.37}, "lowest_mixture_of_other_formulas": [{"formula": "Sr2Mg(BO3)2", "space_group": "C2/m", "share_of_atoms": 0.524, "formation_energy_eV_per_atom": -3.053, "structure_is_from": "the Materials Project"}, {"formula": "Mg2B2O5", "space_group": "P2_1/c", "share_of_atoms": 0.286, "formation_energy_eV_per_atom": -2.85, "structure_is_from": "the Materials Project"}, {"formula": "SrB4O7", "space_group": "Pmn2_1", "share_of_atoms": 0.191, "formation_energy_eV_per_atom": -2.823, "structure_is_from": "the Materials Project"}], "energy_above_that_mixture_meV_per_atom": 0}, "measured": ["Measured: density 3.499 g/cm³ (calculated from X-ray cell, X-ray diffraction)."], "structure": {"cell": {"a": 6.466, "b": 5.333, "c": 12.036, "beta": 102.59}, "sites": [["Sr", "4e", 0.1852, 0.1097, 0.1905], ["Mg", "4e", 0.347, 0.5857, 0.3945], ["B", "4e", 0.183, 0.0904, 0.4325], ["B", "4e", 0.3558, 0.6334, 0.1172], ["O", "4e", 0.1281, 0.1817, 0.8845], ["O", "4e", 0.1514, 0.6226, 0.8699], ["O", "4e", 0.2849, 0.082, 0.5493], ["O", "4e", 0.3774, 0.6036, 0.2303], ["O", "4e", 0.3978, 0.6493, 0.5666]], "relaxed_in": "r²SCAN", "before_relaxation": {"source": "a calculated one from the Materials Project", "space_group": "P2_1/c", "cell": {"a": 6.607, "b": 5.376, "c": 12.14, "beta": 102.63}, "sites": [["Sr", "4e", 0.1835, 0.1096, 0.1899], ["Mg", "4e", 0.3467, 0.5855, 0.3942], ["B", "4e", 0.1839, 0.0907, 0.4323], ["B", "4e", 0.3557, 0.6333, 0.117], ["O", "4e", 0.1298, 0.1811, 0.8846], ["O", "4e", 0.1529, 0.6215, 0.869], ["O", "4e", 0.2827, 0.0812, 0.5491], ["O", "4e", 0.3769, 0.6026, 0.2298], ["O", "4e", 0.3983, 0.6494, 0.5666]]}}, "notes_on_the_results": {"notes": ["Through its 9 O, Sr shares edges with 4 Sr, 4 Mg and 3 B, and corners with 2 Sr, 1 Mg and 4 B. Through its 5 O, Mg shares edges with 4 Sr and 1 Mg, and corners with 1 Sr and 5 B. Through its 3 O, B1 shares an edge with 1 Sr, and corners with 3 Sr, 2 Mg and 1 B (B–O–B 128°). Through its 3 O, B2 shares edges with 2 Sr, and corners with 1 Sr, 3 Mg and 1 B (B–O–B 128°).", "The formation energy is relative to fcc Sr (ferromagnetic in r²SCAN, unlike the real metal; the moments lower that metal by about 8 meV per Sr atom), hcp Mg, α-rhombohedral B and O₂ molecules.", "The relaxed crystal is itself among the listed phases, one from the Materials Project, and the Materials Project or the COD lists a sample in its space group.", "No moments survive from a start with parallel spins.", "The band gap is direct, at Γ. The valence bands are as high at the zone-boundary point k = (0.5, 0, 0), to within 0.01 eV. Here k is in the reciprocal axes of the conventional cell."]}, "run_times": {"relaxation_and_ground_state": ["The learned potential PET-MAD, first guess at the structure, which DFT may not use (36 atoms): 19 s on 4 vCPUs (AMD EPYC).", "r²SCAN single point, 2 runs (36 atoms): 9 s (24 k-points, spin-polarised) and 9 s (96 k-points) on 16 vCPUs (AMD EPYC).", "r²SCAN relaxation (36 atoms, 24 k-points, 5 steps): 9 s on 16 vCPUs (AMD EPYC).", "r²SCAN single point with band energies, 2 runs (36 atoms, 24 k-points): 10 s (bands at 20 k-points) and 17 s (bands at 71 k-points) on 16 vCPUs (AMD EPYC).", "Together these used 16 vCPU-minutes."]}}